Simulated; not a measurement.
{"series": "desorption of a radical, as the crystal changes (reaction: In(CH₃)₂* → InCH₃* + CH₃(g); face: (110); cover of the other sites: none; group's atom: the anion; other atom's group: CH₃)", "what_changes": "the crystal", "about": "These values are gathered from the members' own records, and the series may have further members that aren't given here. A pair of members is compared in the methods that have both. The methods disagree on it if two put it in opposite orders, each by more than any stated margin, and it's otherwise too close to tell if one is within that margin. Signs are counted likewise. A percentage is null where the mean size is within the margin. Agreement between methods doesn't show that they're right.", "quantities": [{"quantity": "the desorption energy, in eV", "methods_and_checks": ["Plane-wave PAW DFT on slabs in the DFT code, with no zero-point terms. A learned potential proposed the structures, r²SCAN+rVV10 converged them, and any other method is a single point on those. Too few measurements were found to check this sort of step. Against the measured barrier to methyl's desorption from GaAs(001), whose face and coverage needn't be ours, r²SCAN+rVV10 was 0.37 eV too low (19% of its size). On the same structures the error was 0.26 eV (13%) in HSE06-D3(BJ), 0.36 eV (18%) in rev-vdW-DF2, 0.74 eV (38%) in RPBE. RPBE has no dispersion term, so can put a state that dispersion binds, as it does a large adsorbed molecule, far too high. The methods' agreement is therefore also counted without it."], "members": [{"member": "AlAs, at a surface As atom", "r²SCAN+rVV10": 2.13, "HSE06-D3(BJ)": 2.39, "rev-vdW-DF2": 2.2, "RPBE": 1.6}, {"member": "GaAs, at a surface As atom", "r²SCAN+rVV10": 2.1, "HSE06-D3(BJ)": 2.34, "rev-vdW-DF2": 2.12, "RPBE": 1.54}, {"member": "GaP, at a surface P atom", "r²SCAN+rVV10": 2.11, "HSE06-D3(BJ)": 2.35, "rev-vdW-DF2": 2.16, "RPBE": 1.61}, {"member": "GaSb, at a surface Sb atom", "note": "The program warned of one of its states in HSE06-D3(BJ).", "r²SCAN+rVV10": 2.0, "HSE06-D3(BJ)": 2.4, "rev-vdW-DF2": 1.94, "RPBE": 1.4}, {"member": "InAs, at a surface As atom", "note": "Its own record lists a doubt.", "r²SCAN+rVV10": 2.23, "HSE06-D3(BJ)": 2.48, "rev-vdW-DF2": 2.2, "RPBE": 1.61}, {"member": "InP, at a surface P atom", "note": "Its own record lists a doubt.", "r²SCAN+rVV10": 2.2, "HSE06-D3(BJ)": 2.44, "rev-vdW-DF2": 2.21, "RPBE": 1.6}], "agreement": {"margin": 0.03, "all methods but RPBE": {"on_each_member's_sign": {"agree": 6, "disagree": 0}, "on_each_pair's_order": {"agree": 6, "disagree": 2, "too_close_to_tell": 7}}, "all methods": {"on_each_member's_sign": {"agree": 6, "disagree": 0}, "on_each_pair's_order": {"agree": 4, "disagree": 2, "too_close_to_tell": 9}}, "HSE06-D3(BJ) against r²SCAN+rVV10": {"on_each_member's_sign": {"agree": 6, "disagree": 0}, "on_each_pair's_order": {"agree": 8, "disagree": 2, "too_close_to_tell": 5}, "mean_difference": 0.272, "mean_absolute_difference_as_percent_of_the_mean_size": 12.8, "mean_absolute_difference_in_changes_between_members_as_percent_of_their_mean_size": 59.2}, "rev-vdW-DF2 against r²SCAN+rVV10": {"on_each_member's_sign": {"agree": 6, "disagree": 0}, "on_each_pair's_order": {"agree": 9, "disagree": 0, "too_close_to_tell": 6}, "mean_difference": 0.01, "mean_absolute_difference_as_percent_of_the_mean_size": 1.9, "mean_absolute_difference_in_changes_between_members_as_percent_of_their_mean_size": 61.2}, "RPBE against r²SCAN+rVV10": {"on_each_member's_sign": {"agree": 6, "disagree": 0}, "on_each_pair's_order": {"agree": 7, "disagree": 0, "too_close_to_tell": 8}, "mean_difference": -0.568, "mean_absolute_difference_as_percent_of_the_mean_size": 26.7, "mean_absolute_difference_in_changes_between_members_as_percent_of_their_mean_size": 57.8}}}]}